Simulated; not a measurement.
{"formula": "CaMg14ZnO16", "space_group": "P4/mmm", "property": "elastic stiffness", "method": {"name": "r²SCAN, from the stresses under strains of about 1% with the atoms relaxed, at 0 K", "program": "dft", "known_error": "In our tests of r²SCAN on semiconductors and insulators without moments, the bulk modulus was typically 6% from the measured one (167 crystals), and the shear modulus 4%, mostly too high (57)."}, "notes": ["The constants are the independent ones, in Voigt's notation, with x along a and y in the plane of a and b.", "The first three moduli are a polycrystal's, as Hill's means of Reuss's and Voigt's bounds, and they give the sound speeds and the Debye temperature. The hydrostatic bulk modulus is a single crystal's, in the limit of zero pressure. The minimum conductivity is Cahill's estimate of what vibrations alone would carry in the same solid fully disordered, at high temperature, and isn't the crystal's.", "An elastically stable crystal can still have unstable vibrations.", "The remaining notes are on the crystal's structure and ground state.", "The gap in r²SCAN is typically 20 to 30% too narrow, by our tests."], "structure": {"cell": {"a": 8.498, "c": 4.274}, "sites": [["Ca", "1a", 0, 0, 0], ["Mg", "2f", 0, 0.5, 0], ["Mg", "4j", 0.2535, 0.2535, 0], ["Mg", "4m", 0.256, 0, 0.5], ["Mg", "4o", 0.2509, 0.5, 0.5], ["Zn", "1c", 0.5, 0.5, 0], ["O", "1b", 0, 0, 0.5], ["O", "1d", 0.5, 0.5, 0.5], ["O", "2e", 0, 0.5, 0.5], ["O", "4k", 0.2505, 0.2505, 0.5], ["O", "4l", 0.2636, 0, 0], ["O", "4n", 0.2497, 0.5, 0]], "relaxed_in": "r²SCAN", "starting_structure": "a calculated one from the Materials Project"}, "values": {"bulk_modulus_GPa": 162, "shear_modulus_GPa": 123, "young_modulus_GPa": 295, "poisson_ratio": 0.2, "elastically_stable": true, "elastic_constants_GPa": {"C11": 300, "C12": 96.9, "C13": 94.2, "C33": 292, "C44": 140, "C66": 142}, "density_g_per_cm3": 3.77, "hydrostatic_bulk_modulus_GPa": 162, "bulk_modulus_bounds_GPa": [162, 162], "shear_modulus_bounds_GPa": [122, 125], "universal_anisotropy_index": 0.14, "bulk_over_shear_modulus": 1.32, "young_moduli_along_x_y_z_GPa": [253, 253, 248], "linear_compressibilities_along_x_y_z_per_TPa": [2.02, 2.02, 2.12], "longitudinal_sound_speed_km_per_s": 9.31, "transverse_sound_speed_km_per_s": 5.72, "mean_sound_speed_km_per_s": 6.31, "debye_temperature_K": 883, "minimum_lattice_thermal_conductivity_W_per_m_K": 2.5}, "ground_state": {"method": "r²SCAN", "program": "dft", "energy_above_hull_meV_per_atom": 42, "magnetic_order": "none"}, "run_times": {"this_property": ["r²SCAN relaxation in a fixed cell for the elastic constants, 4 runs (32 atoms, 72 k-points): from 12 s to 17 s (both of those: 4 steps) on 16 vCPUs (AMD EPYC), summing to 62 s."]}}